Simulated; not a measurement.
{"film": "Mo3Si", "face": "Mo₃Si(110)", "precursor": "MoCl4", "co_reactants": ["SiH4", "H2"], "about": "A calculated cycle of thermal atomic layer deposition (ALD), in growth on one face of the film itself, so it says nothing of nucleation on another material. Its values are calculated, and use a measurement only where they say so. The precursor and the process may never have been tried, and volatility wasn't calculated. * marks an adsorbed species, (g) a gas and (s) a solid. Formulas show which atoms are joined, and no multiple bonds.", "caveat": "In rev-vdW-DF2's tests of this slab with Cl, CO and an adatom, a finer k-mesh than the energies' moved an energy of adsorption by up to 0.008 eV (0.5%), a wider cell (where the site was the same) by 0.005 eV (0.3%), and more held layers by 0.05 eV (3.1%), where the percentages are of those energies' mean size.", "series": ["Thermal ALD on Mo₃Si(110) with SiH4 and then H2, in which the metal's precursor changes", "Thermal ALD on Mo₃Si(110) from MoCl4, in which the co-reactant changes", "Thermal ALD from MoCl4 and SiH4 and then H2, in which the film or its face changes"], "conditions": "MoCl4 at 10 Pa for 2 s, then SiH4 at 100 Pa for 10 s, then H2 at 100 Pa for 10 s, each followed by 5 s in vacuum. Single MoCl4 units are in equilibrium with larger molecules, which are taken to land as such units with no barrier.", "method": {"slab": "The slab was cut from the crystal at rev-vdW-DF2's lattice (a = 4.891 Å), and is 6.7 Å thick, with its lowest 44% of atoms held and Si outermost. In rev-vdW-DF2 it had the lowest surface energy of 15 endings of 5 low-index faces that aren't polar, each in its smallest cell, at chemical potentials midway between those of the film's equilibria with its two neighbouring solids.", "dft": "Plane-wave PAW DFT in our DFT code. Each adsorbed fragment and each step was calculated alone on a slab about 11 to 14 Å wide. Learned potentials proposed poses and paths, and rev-vdW-DF2 gave the structures and the adsorbates' harmonic vibrations. r²SCAN+rVV10, optB88-vdW and RPBE are single points on those. optB88-vdW is close kin to rev-vdW-DF2, so their agreement shows little. RPBE has no dispersion, and can leave a molecule unbound on those structures, which acts as a false barrier to its landing, so its kinetics means little for bulky precursors.", "network": "The steps were listed by rule: the loss of each ligand, the scissions of small fragments, chosen transfers of H and of ligands, and the ways to volatile products. A step outside that list may be faster. A metal complex or silane that any of our cycles doses is taken only in the pose in which it lands, even where a step makes it on the face. Some have a form that is lower by 0.2 to about 2 eV, so such a step can be far too slow.", "rates": "Harmonic transition-state theory, on the adsorbates' own modes less a saddle's lowest, with those under 50 cm⁻¹ raised to that, and ideal gases with their full entropy. There's no tunnelling, and equivalent paths count once. Diffusion and a molecule's landing in its adsorbed state are assumed to have no barrier. An atom joins or leaves a solid, with no barrier, as a bare adatom. On a flat face a lone one usually lies well above the solid, so the last ligand may leave more easily at a real step or island. A metal atom can also do so with one of the face's O, as at a kink, and in a further run with one halogen. Either can give etching, which may or may not be real. Where DFT's layers of a compound film's own elements, or of Al or Zn, gather into islands, atoms also pass straight between those and the solids, which can speed etching as well as growth, though a step's values are a lone adatom's. Other atoms first have to leave theirs.", "simulation": "Our own mean-field rate equations, with 15 sites a nm² and nothing fitted to measurements, ran from the clean face for up to 100 cycles. Residues can go on building up for thousands, so even a growth that isn't marked as still changing may later fall, or stop. By-products never return, one with a metal, Si or B but no C or H leaves no faster than its vapour pressure in that functional allows (where it isn't also a reactant, and the calculated solids and 100 Pa of O2 can make it up; RPBE's is often many powers of ten above the others', and can give false etching), and the face keeps its structure. In a cycle, residues stay on top and block the face, and a solid that their chemical potentials favour is only noted. The precursor was also run by itself, on the steps that all its cycles on this face share, and once more with its metal's carbides, nitrides, oxides and phosphides free to grow and one atomic layer of the film within reach. Any carbon of its own can also become graphite, with no barrier, in a third such run, and in no other. In those three its own O, and its N except on a nitride, are crowded as its other fragments are. No other solid has a surface of its own, so the model can miss the growth of an oxide that ends a real window. The cycles ended sooner only where they repeated exactly, or were very slow to integrate. Any others are marked as still changing if their deposit varied by over 5% plus 0.005 atoms a nm² in the last 30, unless they swing. A swing's mean can depend on the time steps. The metal and each calculated compound of the film's two elements can grow, with no barrier to nucleation or to mixing, though a bare metal atom reaches a compound only through its pure solid, and one atomic layer of the earlier film can react in each cycle, or in the whole of a reactant's run by itself. Many windows rest on that depth. Si or B that nothing takes up stays adsorbed, so its dose limits itself by assumption. Bare foreign adatoms that are under 1e-20 a site name no solid, unless the face also holds islands of them, or bare carbon chains.", "crowding": "A fragment's binding weakens as in DFT's layers of it, or of one with the same two or more atoms other than H, and steeply beyond the densest, which a small cell can make too sharp for a large ligand. Any other, and NH3, is raised by the layer's spreading pressure times its van der Waals footprint, and if it's volatile by at most its binding. Any attraction in DFT's layers is left out, unless single atoms gather into islands. A gas with a calculated vapour pressure counts as volatile above 1e-4 Pa, a sharp switch that can itself start or stop the growth. Only this cycle's own layers lend their curves, so another cycle on this face may crowd the same fragment differently. A molecule that may lie on top of the layer takes almost no room, so one that evaporates slowly can pile up past a layer. A metal complex's saddle is raised as its reactants are, and any other by the mean of its two sides. There are no hydrogen bonds between unlike species, so NH3 and H2O are hindered too much. In 5678 of our rev-vdW-DF2 calculations of a fragment or a saddle in a layer of another, made after this rule was chosen, the mean rise was 0.52 eV, and 0.80 eV by this rule, whose mean error was 0.50 eV (77% of the rises' mean size). 40% of those layers were of O, CO, Cl or F, and 75% on pure metals. A full layer can jam, since a step's products need their whole size in it, which can give a false lack of growth. Growth can be very sensitive to those sizes: making one residue 7% smaller cut one cycle's a hundredfold, and giving fragments that differ only in H their own sizes, in place of one, moved some onsets by over 200 K, in several functionals alike. The model also assumes that H crowds only H, that bare metal atoms crowd only each other, that a co-reactant's own O, N, halogen, Si, B, Al or Zn species crowd only each other (but for O beside a halide or oxide precursor), and that all the rest crowd each other. In DFT's layers those groups do crowd each other. The assumption stands in for a real layer's defects and for reactions on top of it, so the groups' amounts can add up to more than a real face holds. One further run has a single group."}, "checks_against_measurements": ["This model missed our pass mark against published processes (70% of each outcome right, and temperatures within 50 K, better than guessing their median and 75% in order). So did an earlier version, whose cases guided its changes. It ran at its own doses, on flat faces, and is fitted to no case, but wasn't built blind to any. Growth counted, self-limited or not, at any temperature that the paper tried, unless one foreign solid stayed favoured. The figures are rev-vdW-DF2's. Its new cases are too few for a pass. Of 6 processes that grew the metal, it grew it in 3, but all of those are just old cases with one more dose. In 6 that grew an oxide or a nitride, it grew no metal, but nothing else either. For 7 precursors, its temperatures of decomposition were a mean 219 K from the published ones (42% of the absolute temperature; +162 K with its sign), or 120 K (23%; +40 K) if their carbon can become graphite, against 85 K for guessing their median. Many of the published ones are only upper bounds, and one is disputed. On the old cases, which are no test of the changes, it grew the metal in 19 of the 24 that did (RPBE in 4, and rev-vdW-DF2 in 2 if every adsorbate crowds every other), and wrongly in 3 of the 11 that didn't. It was off by 78 K (16%; +58 K) in 18 lowest reported temperatures of growth, against 47 K for guessing, and by 267 K (50%; +255 K) in 8 of decomposition, or 126 K (24%; +37 K) with graphite, against 86 K. Temperatures outside 50 to 650 °C count as those ends, and without graphite 9 of the 15 precursors didn't decompose below 650 °C. Most of the processes that grew the metal burn the ligands of Ru, Rh or Ir, and none confirms the model's growth from a chloride, or of a silicide or an aluminide.", "Against the tabulated enthalpies of 26 whole reactions of 12 precursors (halides, carbonyls and RuO₄), for each molecule of precursor, the mean absolute error was 1.57 eV (47% of the mean size) in rev-vdW-DF2, 1.59 (47%) in r²SCAN+rVV10, 1.94 (57%) in optB88-vdW and 1.76 (52%) in RPBE. Every one was too far uphill in every method, so the methods' spread doesn't show this error. VASP repeated three of them in all but RPBE, and was a further 0.05 to 0.36 eV uphill (2% to 13% of the error). In rev-vdW-DF2, 93 differences between them of over 0.3 eV (5.1 on average) were 15% off, and 95% had the right sign. So rev-vdW-DF2 missed our pass mark (0.5 eV and 15%). For 3 that burn two precursors' ligands, the mean absolute error was 5.53 eV (8.9% of the mean size) in rev-vdW-DF2, 4.46 (7.1%) in r²SCAN+rVV10, 5.67 (9.1%) in optB88-vdW and 4.88 (7.8%) in RPBE. So rev-vdW-DF2 missed our pass mark (the same).", "Against 15 barriers of small molecules on Ru, Rh, Ir and NiAl, derived from measurements (three are those of functionals that match molecular beams, one of them RPBE), the mean absolute error was 0.41 eV (46% of the mean size) in rev-vdW-DF2, 0.50 (55%) in r²SCAN+rVV10, 0.35 (39%) in optB88-vdW and 0.16 (18%) in RPBE. On average rev-vdW-DF2 put the 7 from the gas 0.56 eV (77%) too low, the 5 splittings on the surface 0.29 eV (31%) too low and the 3 recombinations 0.28 eV (22%) too high. In rev-vdW-DF2, 29 differences between them of over 0.2 eV (0.87 on average) were 58% off, and 86% had the right sign. So rev-vdW-DF2 missed our pass mark (0.2 eV and 25%, with differences under 50% off and 85% right in sign). RPBE met it. Trends between faces are barely tested. No measured case had a halogen, a precursor or a large ligand, or was on Mo or a silicide.", "Against 9 binding energies of H, O and small molecules on Ru, Rh and Ir, derived from measurements, the mean absolute error was 0.33 eV (29% of the mean size) in rev-vdW-DF2, 0.49 (43%) in r²SCAN+rVV10, 0.33 (29%) in optB88-vdW and 0.29 (25%) in RPBE. In rev-vdW-DF2, all of them were too strong. RPBE's error is mostly that of NH₃ and two alkanes, which it binds too weakly or not at all. In rev-vdW-DF2, 7 differences between them of over 0.2 eV (0.61 on average) were 25% off, and 100% had the right sign. So rev-vdW-DF2 missed our pass mark (0.2 eV and 25%, with differences under 50% off and 85% right in sign). Trends between faces are barely tested. No measured case had a halogen, a precursor or a large ligand, or was on Mo or a compound."], "this_network": {"fragments": 25, "steps": {"with a saddle": 32, "with no saddle on their lowest proposed path": 1, "with an estimated top": 1, "dropped, since a fragment of theirs falls apart by itself": 1}, "layers": 7}, "how_steps_are_given": "Each functional's list is the reaction energy and the barrier (electronic, in eV), and log10 of the rate constant per second at 200, 300 and 400 °C. All are for the bare face, and count from reactants that lie apart, so crowding changes them. A rate is the constant times each reactant's coverage, and a landing's is for one site at its dose's pressure. The bonds and the prefactor are rev-vdW-DF2's, and the prefactor goes with the electronic barrier at 300 °C. The lists of fastest steps rank only scissions, chosen transfers and desorption, and not additions or most other reverse steps, which may be faster.", "cycle": {"simulation": "rev-vdW-DF2's at 225 °C", "outcome": "self-limited growth, off the film's composition; a dose converts or removes nearly all of the main solid within reach, so the amounts may depend on that assumed depth", "its last cycle's balance for each Mo atom, to two figures, without traces but with side reactions, which an endless supply of gas can make huge": "MoCl4(g) + 3.4 SiH4(g) → MoSi2(s) + 0.58 SiCl4(g) + 0.1 SiH2Cl2(g) + 0.7 SiCl2(g) + 0.055 SiH3Cl(g) + 6.7 H2(g)", "route": "One closed route along that cycle's net flows, for one unit of MoSi2. Others run beside it, so its net reaction needn't be the balance. On balance this route takes up no H2.", "net": {"reaction": "MoCl4(g) + 3 SiH4(g) → MoSi2(s) + SiCl4(g) + 6 H2(g)", "electronic energy, and free energy at 200, 300 and 400 °C with each gas at 1 bar, in eV": {"rev-vdW-DF2": [-4.5, -5.79, -6.02, -6.27], "r²SCAN+rVV10": [-4.33, -5.62, -5.85, -6.1], "optB88-vdW": [-3.83, -5.12, -5.35, -5.6], "RPBE": [-3.46, -4.74, -4.98, -5.23]}, "agreement": "The functionals agree on the sign at 300 °C, where they differ by up to 1.04 eV, or 19% of its mean size.", "by_other_methods": {"about": "Enthalpy at 298 K, partly from measurement. The gases and the solid's free atoms are in each method, in Gaussians, with rev-vdW-DF2's vibrations. The atoms condense by their elements' measured enthalpies of sublimation (CRC Handbook, 2000), and a compound forms from its elements in rev-vdW-DF2. It has no spin–orbit coupling, whose lowering of a heavy atom would put deposition further downhill. No rate or simulation uses it. Against the tabulated enthalpies of 12 reductions of gaseous halides and oxides by H₂, the mean absolute error was 0.46 eV (20% of the mean size) in ωB97M-V, 0.55 (23%) in ωB97M(2) and 0.35 (15%) in CCSD(T). So ωB97M-V missed our pass mark (0.5 eV and 15%). On the 26 reactions by which the slabs' methods were checked, the mean absolute error was 0.72 eV (21% of the mean size) in ωB97M-V, 0.85 (25%) in ωB97M(2) and 0.32 (9.4%) in CCSD(T). On the 3 that burn ligands, the mean absolute error was 1.68 eV (2.7% of the mean size) in ωB97M-V, 1.68 (2.7%) in ωB97M(2) and 0.32 (2.1%) in CCSD(T) (on the 1 that gave a value). No scored case had Rh or Ir.", "enthalpy_at_25_°C_eV": {"CCSD(T)": -5.77, "ωB97M-V": -5.51, "ωB97M(2)": -5.28}}}, "doses": [{"dose": "MoCl4", "sum": "3/5 MoSi2(s) + MoCl4(g) → 1/5 Mo3Si(s) + Mo(s) + SiCl4(g)", "steps": [{"step": "MoCl4(g) → MoCl4*", "rev-vdW-DF2": [-3.28, 0.0, 3.7, 3.7, 3.6], "r²SCAN+rVV10": [-2.98, 0.0, 3.7, 3.7, 3.6], "optB88-vdW": [-3.21, 0.0, 3.7, 3.7, 3.6], "RPBE": [-1.45, 0.0, 3.7, 3.7, 3.6]}, {"step": "MoCl4* → MoCl3* + Cl*, with no saddle by assumption", "note": "Many starts of MoCl4* fell apart as they relaxed on the learned potential PET-MAD, so the simulation lets it split and rejoin with no saddle, beside any path that has one. DFT didn't test that.", "reaction_energy_eV": {"rev-vdW-DF2": -0.46, "r²SCAN+rVV10": -0.47, "optB88-vdW": -0.4, "RPBE": -0.43}}, {"step": "MoCl3* → MoCl2* + Cl*", "note": "Its lowest proposed path had no saddle. Any further barrier is the height of a pose on that path over the lowest one.", "rev-vdW-DF2": [0.0, 0.2, 11.2, 11.7, 12.0], "r²SCAN+rVV10": [-0.02, 0.22, 11.0, 11.5, 11.9], "optB88-vdW": [0.01, 0.2, 11.2, 11.7, 12.0], "RPBE": [-0.05, 0.2, 11.2, 11.6, 12.0], "log10_prefactor": 13.4}, {"step": "MoCl2* → MoCl* + Cl*", "rev-vdW-DF2": [0.21, 0.35, 9.5, 10.2, 10.6], "r²SCAN+rVV10": [0.24, 0.43, 8.7, 9.4, 10.0], "optB88-vdW": [0.21, 0.33, 9.7, 10.3, 10.8], "RPBE": [-0.05, 0.15, 11.7, 11.9, 12.1], "bonds_at_the_saddle": "Mo–Cl 4.00 Å", "log10_prefactor": 13.2}, {"step": "MoCl* → Mo* + Cl*", "rev-vdW-DF2": [0.91, 0.98, 1.8, 3.6, 4.9], "r²SCAN+rVV10": [1.0, 1.1, 0.5, 2.6, 4.0], "optB88-vdW": [0.93, 0.98, 1.8, 3.6, 4.9], "RPBE": [1.07, 1.15, 0.0, 2.1, 3.6], "bonds_at_the_saddle": "Mo–Cl 4.04 Å", "log10_prefactor": 12.3}, {"step": "Mo* → Mo(s)", "reaction_energy_eV": {"rev-vdW-DF2": -1.19, "r²SCAN+rVV10": -1.27, "optB88-vdW": -1.19, "RPBE": -1.09}}, {"step": "5/7 MoSi2(s) → 1/7 Mo5Si3(s) + Si*", "times": "0.84", "reaction_energy_eV": {"rev-vdW-DF2": 0.2, "r²SCAN+rVV10": 0.25, "optB88-vdW": 0.17, "RPBE": 0.26}}, {"step": "3/4 Mo5Si3(s) → 5/4 Mo3Si(s) + Si*", "times": "0.16", "reaction_energy_eV": {"rev-vdW-DF2": 0.36, "r²SCAN+rVV10": 0.43, "optB88-vdW": 0.37, "RPBE": 0.46}}, {"step": "Cl* + Si* → SiCl*", "rev-vdW-DF2": [0.14, 0.37, 8.5, 9.2, 9.6], "r²SCAN+rVV10": [0.07, 0.43, 7.8, 8.7, 9.2], "optB88-vdW": [0.07, 0.35, 8.7, 9.4, 9.8], "RPBE": [-0.12, 0.26, 9.6, 10.1, 10.5], "bonds_at_the_saddle": "Si–Cl 2.30 Å", "log10_prefactor": 12.5}, {"step": "SiCl* + Cl* → SiCl2*", "rev-vdW-DF2": [-0.01, 0.41, 8.0, 8.8, 9.3], "r²SCAN+rVV10": [0.02, 0.48, 7.3, 8.2, 8.8], "optB88-vdW": [-0.05, 0.39, 8.2, 9.0, 9.5], "RPBE": [0.03, 0.33, 8.8, 9.5, 9.9], "bonds_at_the_saddle": "Cl–Si 2.25 Å", "log10_prefactor": 12.4}, {"step": "SiCl2* + Cl* → SiCl3*", "rev-vdW-DF2": [-0.09, 0.25, 10.3, 10.8, 11.1], "r²SCAN+rVV10": [-0.09, 0.33, 9.4, 10.0, 10.5], "optB88-vdW": [-0.14, 0.22, 10.6, 11.0, 11.3], "RPBE": [-0.15, 0.29, 9.8, 10.4, 10.8], "bonds_at_the_saddle": "Si–Cl 3.01 Å", "log10_prefactor": 12.9}, {"step": "SiCl3* + Cl* → SiCl4*", "note": "Its top is the highest of several saddles.", "rev-vdW-DF2": [1.21, 1.47, -3.3, -0.5, 1.4], "r²SCAN+rVV10": [1.04, 1.39, -2.5, 0.1, 2.0], "optB88-vdW": [1.14, 1.47, -3.3, -0.5, 1.4], "RPBE": [0.78, 1.41, -2.6, 0.0, 1.9], "bonds_at_the_saddle": "Si–Cl 2.14 Å", "log10_prefactor": 12.4}, {"step": "SiCl4* → SiCl4(g)", "rev-vdW-DF2": [0.43, 0.43, 11.7, 12.3, 12.7], "r²SCAN+rVV10": [0.47, 0.47, 11.3, 11.9, 12.4], "optB88-vdW": [0.54, 0.54, 10.6, 11.3, 11.9], "RPBE": [-0.3, 0.0, 13.0, 13.1, 13.1], "log10_prefactor": 16.1}]}, {"dose": "SiH4", "sum": "1/5 Mo3Si(s) + Mo(s) + 3 SiH4(g) → 8/5 MoSi2(s) + 6 H2(g)", "steps": [{"step": "SiH4(g) → SiH4*", "times": "3", "rev-vdW-DF2": [-1.39, 0.0, 5.2, 5.1, 5.1], "r²SCAN+rVV10": [-1.52, 0.0, 5.2, 5.1, 5.1], "optB88-vdW": [-1.25, 0.0, 5.2, 5.1, 5.1], "RPBE": [-0.84, 0.0, 5.2, 5.1, 5.1]}, {"step": "SiH4* → SiH3* + H*", "times": "3", "rev-vdW-DF2": [0.13, 0.2, 11.7, 12.0, 12.2], "r²SCAN+rVV10": [0.06, 0.23, 11.3, 11.7, 12.0], "optB88-vdW": [0.25, 0.25, 10.9, 11.4, 11.7], "RPBE": [0.23, 0.23, 11.1, 11.5, 11.9], "bonds_at_the_saddle": "Si–H 2.41 Å", "log10_prefactor": 13.8}, {"step": "SiH3* → SiH2* + H*", "times": "3", "rev-vdW-DF2": [0.09, 0.1, 11.9, 12.1, 12.3], "r²SCAN+rVV10": [0.13, 0.13, 11.4, 11.7, 12.0], "optB88-vdW": [0.1, 0.1, 11.8, 12.0, 12.2], "RPBE": [0.14, 0.14, 11.3, 11.6, 11.9], "bonds_at_the_saddle": "Si–H 2.32 Å", "log10_prefactor": 13.0}, {"step": "SiH2* → SiH* + H*", "times": "3", "rev-vdW-DF2": [0.23, 0.23, 10.7, 11.2, 11.5], "r²SCAN+rVV10": [0.19, 0.19, 11.1, 11.5, 11.8], "optB88-vdW": [0.29, 0.29, 10.1, 10.6, 11.1], "RPBE": [0.28, 0.28, 10.1, 10.7, 11.1], "bonds_at_the_saddle": "Si–H 2.43 Å", "log10_prefactor": 13.2}, {"step": "SiH* → Si* + H*", "times": "3", "rev-vdW-DF2": [0.02, 0.29, 10.3, 10.8, 11.1], "r²SCAN+rVV10": [0.04, 0.39, 9.2, 9.9, 10.3], "optB88-vdW": [0.14, 0.35, 9.6, 10.2, 10.6], "RPBE": [0.16, 0.37, 9.5, 10.1, 10.5], "bonds_at_the_saddle": "Si–H 1.86 Å", "log10_prefactor": 13.3}, {"step": "5/4 Mo3Si(s) + Si* → 3/4 Mo5Si3(s)", "times": "0.16", "reaction_energy_eV": {"rev-vdW-DF2": -0.36, "r²SCAN+rVV10": -0.43, "optB88-vdW": -0.37, "RPBE": -0.46}}, {"step": "1/7 Mo5Si3(s) + Si* → 5/7 MoSi2(s)", "times": "0.84", "reaction_energy_eV": {"rev-vdW-DF2": -0.2, "r²SCAN+rVV10": -0.25, "optB88-vdW": -0.17, "RPBE": -0.26}}, {"step": "1/2 Mo(s) + Si* → 1/2 MoSi2(s)", "times": "2", "reaction_energy_eV": {"rev-vdW-DF2": -0.33, "r²SCAN+rVV10": -0.4, "optB88-vdW": -0.3, "RPBE": -0.4}}, {"step": "2 H* → H2*", "times": "6", "rev-vdW-DF2": [-0.2, 0.04, 13.0, 13.1, 13.1], "r²SCAN+rVV10": [-0.16, 0.1, 13.0, 13.1, 13.1], "optB88-vdW": [-0.27, 0.0, 13.0, 13.1, 13.1], "RPBE": [-0.3, 0.0, 13.0, 13.1, 13.1], "bonds_at_the_saddle": "H–H 1.39 Å", "log10_prefactor": 13.4}, {"step": "H2* → H2(g)", "times": "6", "rev-vdW-DF2": [0.38, 0.38, 11.6, 12.2, 12.5], "r²SCAN+rVV10": [0.45, 0.45, 10.9, 11.5, 12.0], "optB88-vdW": [0.32, 0.32, 12.2, 12.6, 12.9], "RPBE": [0.16, 0.16, 13.0, 13.1, 13.1], "log10_prefactor": 15.5}]}]}, "competing_reactions": {"fastest_steps_of_each_reactant_and_ligand": {"MoCl4*": [{"step": "MoCl4* → MoCl3* + Cl*, with no saddle by assumption", "values": "as above"}, {"step": "MoCl4* → MoCl3* + Cl*", "rev-vdW-DF2": [-0.46, 0.12, 11.7, 11.9, 12.1], "r²SCAN+rVV10": [-0.47, 0.12, 11.7, 11.9, 12.1], "optB88-vdW": [-0.4, 0.17, 11.1, 11.4, 11.7], "RPBE": [-0.43, 0.19, 10.9, 11.3, 11.5], "bonds_at_the_saddle": "Mo–Cl 2.88 Å", "log10_prefactor": 13.0}, {"step": "MoCl4* + Si* → MoCl3* + SiCl*", "rev-vdW-DF2": [-0.32, 0.56, 7.0, 8.1, 8.8], "r²SCAN+rVV10": [-0.39, 0.62, 6.4, 7.6, 8.4], "optB88-vdW": [-0.33, 0.57, 6.9, 8.0, 8.7], "RPBE": [-0.55, 0.41, 8.6, 9.4, 9.9], "bonds_at_the_saddle": "Mo–Cl 3.43 Å, Cl–Si 2.50 Å", "log10_prefactor": 13.0}, {"step": "MoCl4* → MoCl4(g)", "rev-vdW-DF2": [3.28, 3.28, -15.5, -9.6, -5.4], "r²SCAN+rVV10": [2.98, 2.98, -12.2, -6.9, -3.2], "optB88-vdW": [3.21, 3.21, -14.7, -9.0, -4.9], "RPBE": [1.45, 1.45, 4.1, 6.5, 8.3], "log10_prefactor": 19.3}], "SiH4*": [{"step": "SiH4* → SiH3* + H*", "values": "as above"}, {"step": "SiH4* → SiH4(g)", "rev-vdW-DF2": [1.39, 1.39, 2.0, 4.5, 6.2], "r²SCAN+rVV10": [1.52, 1.52, 0.7, 3.4, 5.3], "optB88-vdW": [1.25, 1.25, 3.5, 5.7, 7.3], "RPBE": [0.84, 0.84, 8.0, 9.4, 10.4], "log10_prefactor": 16.8}, {"step": "SiH4* + Cl* → SiH3* + HCl*", "rev-vdW-DF2": [1.0, 1.37, -0.2, 2.2, 3.9], "r²SCAN+rVV10": [0.96, 1.44, -1.0, 1.6, 3.4], "optB88-vdW": [1.08, 1.36, -0.1, 2.3, 4.0], "RPBE": [0.95, 1.38, -0.3, 2.1, 3.9], "bonds_at_the_saddle": "Si–H 2.09 Å, H–Cl 1.51 Å", "log10_prefactor": 14.3}], "H2*": [{"step": "H2* → H2(g)", "values": "as above"}, {"step": "H2* → 2 H*", "rev-vdW-DF2": [0.2, 0.24, 10.7, 11.1, 11.3], "r²SCAN+rVV10": [0.16, 0.26, 11.1, 11.4, 11.6], "optB88-vdW": [0.27, 0.27, 9.9, 10.4, 10.7], "RPBE": [0.3, 0.3, 9.7, 10.2, 10.6], "bonds_at_the_saddle": "H–H 1.39 Å", "log10_prefactor": 13.2}, {"step": "H2* + Cl* → HCl* + H*", "rev-vdW-DF2": [1.06, 1.06, 2.7, 4.7, 6.2], "r²SCAN+rVV10": [1.06, 1.12, 2.1, 4.0, 5.3], "optB88-vdW": [1.11, 1.11, 2.3, 4.3, 5.8], "RPBE": [1.02, 1.02, 3.2, 5.1, 6.5], "bonds_at_the_saddle": "H–H 1.17 Å, H–Cl 1.47 Å", "log10_prefactor": 14.1}]}, "the_precursor_alone": {"about": "One dose and purge of the precursor on the clean face at 400 °C, in rev-vdW-DF2's simulation.", "gases_given_off_less_taken_up_per_nm2": {"MoCl4(g)": -5.7, "SiCl4(g)": 3.8, "MoCl3(g)": 0.025}, "left_on_each_nm2": {"Cl*": 5.3, "MoCl3*": 0.68, "MoCl2*": 0.18}, "one_of_its_routes": "MoCl4(g) → Mo(s) + 4 Cl*", "steps": [{"step": "MoCl4(g) → MoCl4*", "values": "as above"}, {"step": "MoCl4* → MoCl3* + Cl*, with no saddle by assumption", "values": "as above"}, {"step": "MoCl3* → MoCl2* + Cl*", "values": "as above"}, {"step": "MoCl2* → MoCl* + Cl*", "values": "as above"}, {"step": "MoCl* → Mo* + Cl*", "values": "as above"}, {"step": "Mo* → Mo(s)", "values": "as above"}]}, "by_thermodynamics": {"about": "Each reactant's most favourable overall reaction by itself or with the film, whatever its rate, among the calculated solids and this network's gases, by rev-vdW-DF2's free energy at 300 °C.", "MoCl4": {"reaction": "1/5 Mo3Si(s) + MoCl4(g) → 8/5 MoCl2(s) + 1/5 SiCl4(g)", "electronic energy, and free energy at 200, 300 and 400 °C with each gas at 1 bar, in eV": {"rev-vdW-DF2": [-2.3, -1.29, -1.09, -0.89], "r²SCAN+rVV10": [-2.2, -1.19, -0.99, -0.8], "optB88-vdW": [-2.41, -1.4, -1.2, -1.01], "RPBE": [-1.04, -0.03, 0.17, 0.37]}, "agreement": "The functionals disagree on the sign at 300 °C, where they differ by up to 1.37 eV, or 159% of its mean size."}, "SiH4": {"reaction": "5/4 Mo3Si(s) + SiH4(g) → 3/4 Mo5Si3(s) + 2 H2(g)", "electronic energy, and free energy at 200, 300 and 400 °C with each gas at 1 bar, in eV": {"rev-vdW-DF2": [-0.94, -1.47, -1.57, -1.67], "r²SCAN+rVV10": [-0.94, -1.47, -1.57, -1.67], "optB88-vdW": [-0.76, -1.29, -1.38, -1.49], "RPBE": [-0.76, -1.28, -1.38, -1.49]}, "agreement": "The functionals agree on the sign at 300 °C, where they differ by up to 0.19 eV, or 13% of its mean size."}, "H2": "none"}, "decomposition_in_the_gas": {"method": "Single points in Gaussian bases in our DFT code, on PBE0-D3(BJ) structures, for the single steps that a search with the learned potential OrbMol-v2 found likeliest. Saddles have transition-state theory's rates, and bonds that break without one a ceiling, from rejoining at every collision. The rates are for 10 Pa of the vapour in 100 Pa of N2, and are forward ones alone, so less is lost where the products rejoin. Surfaces, chains and routes of several steps aren't counted, and can be far faster. Against 5 measured rates of silanes' and aluminium alkyls' eliminations at high pressure, the rates were off by a mean factor of 18.1 in ωB97M-V, 19.8 in PBE0-D3(BJ) and 86.0 in r²SCAN-D4. As free-energy barriers, in ωB97M-V, 8 differences between them of over 0.2 eV (0.68 on average) were 29% off, and 100% had the right sign. So ωB97M-V missed our pass mark (tenfold, with differences under 50% off and 85% right in sign). No transition metal's rate was checked, nor the slowing at low pressure. These rates aren't in the simulation.", "MoCl4": {"fastest_at_400_°C": "MoCl4 → MoCl3 + Cl", "log10 of a ceiling on the calculated channels' forward rate per second at 200, 300 and 400 °C": {"ωB97M-V": [-19.1, -13.3, -9.4], "PBE0-D3(BJ)": [-20.2, -14.2, -10.2], "r²SCAN-D4": [-22.6, -16.1, -11.7], "ωB97M(2)": [-20.0, -14.1, -10.0], "CCSD(T)": [-18.8, -13.1, -9.2]}}, "SiH4": {"fastest_at_400_°C": "SiH4 → SiH2 + H2", "doubts": ["This molecule is one of the check's. At 837 °C and high pressure, ωB97M-V's rate for single molecules is 7.4 times too slow."], "log10 of the calculated channels' forward rate per second at 200, 300 and 400 °C": {"ωB97M-V": [-13.9, -9.4, -6.3], "PBE0-D3(BJ)": [-14.8, -10.2, -6.9], "r²SCAN-D4": [-15.2, -10.5, -7.2], "ωB97M(2)": [-14.9, -10.2, -7.0], "CCSD(T)": [-14.4, -9.8, -6.7]}}, "H2": {"fastest_at_400_°C": "H2 → 2 H", "log10 of a ceiling on the calculated channels' forward rate per second at 200, 300 and 400 °C": {"ωB97M-V": [-39.8, -31.6, -25.8], "PBE0-D3(BJ)": [-38.0, -30.1, -24.5], "r²SCAN-D4": [-39.4, -31.3, -25.6], "ωB97M(2)": [-39.8, -31.6, -25.8], "CCSD(T)": [-40.2, -31.9, -26.1]}}}}, "simulated_growth": {"about": "Simulated every 25 °C. Growth is the metal's atoms a nm² in the last cycle, and counts from 0.15. It's unlimited, as in chemical vapour deposition, if it's over 30 or if a dose of the precursor by itself still deposits over a quarter as much after 200 to 1,900 s of it, on the shared steps, which lack any traps or routes that this cycle's add. That deposit may then still be changing, by tenfold or more. What one reactant deposits otherwise is named at about that share, and etching is a net loss of the metal. Such rates assume an endless supply of gas. Self-limited growth needn't be saturated, since the cycle may clear the residues that stop a reactant by itself. A window is where growth is self-limited, the metal's share of the deposit is within 9 at.% of the film's, the precursor doesn't go on depositing with its residues, and no foreign solid is named. One is named only if it's favoured at the end of every dose (in unlimited growth, of the precursor's), among the elements and the incomplete set of compounds, nearly all binary, that were calculated. The face also has to hold over one atom a nm² of each of its foreign elements, even if only in whole ligands, so a solid may be favoured within a window too. Of several, the one that gains most for each of its atoms is named, though another may be more stable. All four functionals put every checked deposition from a halide, a carbonyl or RuO4 too far uphill, by about half of its enthalpy's mean size, so a lack of growth, or etching, may be false even where they agree.", "doubt": "In rev-vdW-DF2 at 175 to 400 °C a dose converts or removes nearly all of the main solid in the one layer within reach, so with a deeper reach it might go on.", "rev-vdW-DF2": {"outcomes": {"50 to 150 °C": "self-limited growth, off the film's composition", "175 to 650 °C": "self-limited growth, off the film's composition; a dose converts or removes nearly all of the main solid within reach, so the amounts may depend on that assumed depth"}, "°C": [100, 150, 200, 250, 300, 350, 400], "Mo in a cycle": [4.3, 9.2, 18, 25, 25, 25, 24], "Si in a cycle": [8.5, 18, 36, 50, 50, 50, 49], "Mo from the precursor alone": [0.014, 0.011, 0.019, 0, 0, 0, -0.0062]}, "r²SCAN+rVV10": {"outcomes": {"50 to 75 °C": "no growth of Mo3Si", "100 to 200 °C": "self-limited growth, off the film's composition", "225 to 650 °C": "self-limited growth, off the film's composition; a dose converts or removes nearly all of the main solid within reach, so the amounts may depend on that assumed depth"}, "°C": [100, 150, 200, 250, 300, 350, 400], "Mo in a cycle": [0.43, 5.4, 10, 19, 26, 26, 26], "Si in a cycle": [0.86, 11, 21, 38, 52, 52, 52], "Mo from the precursor alone": [0, 0, 0.019, 0.025, 0, -0.0056, -0.05], "at_75_°C_where_the_cycles_give_no_growth": {"left_on_each_nm2": {"Si*": 18, "MoCl*": 5.2}, "most_limiting_step": "MoCl* → Mo* + Cl*, in the dose and purge of H2. Its barrier on the bare face is 1.10 eV. Made ten times faster both ways, it raises the growth a few cycles later from 0.039 to 0.36, the most of 17 tried that pile up no residue. Over the last 20 of 200 more cycles the mean growth is 0.36 with that haste, and 0.039 without. It makes a bare adatom, which real growth may not need."}}, "optB88-vdW": {"outcomes": {"50 to 150 °C": "self-limited growth, off the film's composition", "175 to 650 °C": "self-limited growth, off the film's composition; a dose converts or removes nearly all of the main solid within reach, so the amounts may depend on that assumed depth"}, "°C": [100, 150, 200, 250, 300, 350, 400], "Mo in a cycle": [4.5, 8.8, 16, 22, 22, 22, 22], "Si in a cycle": [9.0, 18, 33, 44, 44, 44, 43], "Mo from the precursor alone": [0, 0.012, 0.018, 0, 0, 0, -0.013]}, "RPBE": {"outcomes": {"50 to 100 °C": "no growth of Mo3Si", "125 to 175 °C": "self-limited growth, off the film's composition", "200 to 450 °C": "self-limited growth, off the film's composition; a dose converts or removes nearly all of the main solid within reach, so the amounts may depend on that assumed depth", "475 to 650 °C": "etching; a dose converts or removes nearly all of the main solid within reach, so the amounts may depend on that assumed depth"}, "°C": [100, 150, 200, 250, 300, 350, 400], "Mo in a cycle": [0.094, 3.8, 8.6, 9.4, 9.5, 9.5, 9.1], "Si in a cycle": [0.19, 7.7, 17, 19, 19, 19, 18], "Mo from the precursor alone": [0, 0, 0, -0.008, -0.096, "etches all within reach", "etches all within reach"], "at_100_°C_where_the_cycles_give_no_growth": {"left_on_each_nm2": {"Si*": 9.9, "MoCl*": 5.2}, "most_limiting_step": "MoCl* → Mo* + Cl*, in the dose and purge of SiH4. Its barrier on the bare face is 1.15 eV. Made ten times faster both ways, it raises the growth a few cycles later from 0.094 to 0.87, the most of 14 tried that pile up no residue. Over the last 20 of 200 more cycles the mean growth is 0.87 with that haste, and 0.094 without. It makes a bare adatom, which real growth may not need."}}, "rev-vdW-DF2, if every adsorbate crowds every other": {"50 to 200 °C": "self-limited growth, off the film's composition", "225 to 650 °C": "self-limited growth, off the film's composition; a dose converts or removes nearly all of the main solid within reach, so the amounts may depend on that assumed depth"}, "rev-vdW-DF2, if a metal atom can join or leave the film with one halogen, as at a kink": {"50 to 650 °C": "self-limited growth, off the film's composition; a dose converts or removes nearly all of the main solid within reach, so the amounts may depend on that assumed depth"}}, "one_simulated_cycle": {"about": "Cycle 5 of rev-vdW-DF2's simulation at 225 °C, on each nm². Only the largest amounts are given.", "doses": [{"dose": "MoCl4", "gases_given_off_less_taken_up": {"MoCl4(g)": -20, "SiCl4(g)": 12, "SiCl2(g)": 8.8}, "left_after_its_purge": {"Cl*": 3.1, "SiCl3*": 2.4, "MoCl3*": 1.7, "MoCl2*": 0.056}, "change_in_solids": {"Mo(s)": 8.4, "MoSi2(s)": -5.0, "Mo3Si(s)": 4.9}}, {"dose": "SiH4", "gases_given_off_less_taken_up": {"H2(g)": 130, "SiH4(g)": -68, "SiCl2(g)": 5.0, "SiH2Cl2(g)": 2.0, "SiH3Cl(g)": 1.1, "HCl(g)": 0.041, "SiHCl3(g)": 0.011}, "left_after_its_purge": {"Si*": 18, "Cl*": 0.13}, "change_in_solids": {"MoSi2(s)": 25, "Mo(s)": -8.4, "Mo3Si(s)": -4.9}}, {"dose": "H2", "gases_given_off_less_taken_up": {"H2(g)": -0.099, "HCl(g)": 0.095, "SiH3Cl(g)": 0.034}, "left_after_its_purge": {"Si*": 18}, "change_in_solids": {}}]}, "simulated_window_up_to_400_°C": {"rev-vdW-DF2": "none", "r²SCAN+rVV10": "none", "optB88-vdW": "none", "RPBE": "none", "agreement": "No functional has one.", "rev-vdW-DF2, if every adsorbate crowds every other": "none", "rev-vdW-DF2, if a metal atom can join or leave the film with one halogen, as at a kink": "none", "self-limited growth, without the window's other conditions": {"rev-vdW-DF2": "50 to 400 °C", "r²SCAN+rVV10": "100 to 400 °C", "optB88-vdW": "50 to 400 °C", "RPBE": "125 to 400 °C"}}}